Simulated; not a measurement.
{"formula": "LaPt2B", "space_group": "P6_222", "property": "Raman spectrum", "method": {"name": "harmonic modes at Γ, from force constants by perturbation theory in r²SCAN", "program": "The DFT code, with our own scripts for the modes and their symmetries", "known_error": "In our tests on 8 metals, half of 23 measured Raman lines were met within 2.1%, but three were 13 to 15% off."}, "notes": ["Only a few kinds of bond are examined in naming a mode's motion, so it may also stretch others.", "The lines' areas aren't calculated.", "The k-points can move a metal's low modes far: in our tests a denser mesh raised one by half in one metal, and made a large imaginary one real in another.", "The values leave out spin–orbit coupling."], "caution": "Some of these results are doubtful; see the notes after them.", "structure": {"cell": {"a": 5.553, "c": 7.978}, "sites": [["La", "3c", 0.5, 0, 0], ["Pt", "6i", 0.1544, 0.3088, 0], ["B", "3d", 0.5, 0, 0.5]], "relaxed_in": "r²SCAN", "starting_structure": "a measured one from the Crystallography Open Database"}, "values": {"lines_allowed_by_symmetry": 12, "strongest_line_cm-1": null, "strongest_line_percent_of_area": null, "strongest_line_efficiency_1e-9_per_cm_per_sr": null, "total_efficiency_1e-9_per_cm_per_sr": null, "lines": [{"frequency_cm-1": 49, "symmetry": "E1", "kinetic_energy_and_motion": "Pt 86%"}, {"frequency_cm-1": 73, "symmetry": "E2", "kinetic_energy_and_motion": "Pt 98%"}, {"frequency_cm-1": 92, "symmetry": "E2", "kinetic_energy_and_motion": "Pt 94%"}, {"frequency_cm-1": 106, "symmetry": "E1", "kinetic_energy_and_motion": "Pt 94%"}, {"frequency_cm-1": 108, "symmetry": "A1", "kinetic_energy_and_motion": "Pt 100%"}, {"frequency_cm-1": 112, "symmetry": "E1", "kinetic_energy_and_motion": "La 81%, Pt 19%"}, {"frequency_cm-1": 123, "symmetry": "E2", "kinetic_energy_and_motion": "La 71%, Pt 28%"}, {"frequency_cm-1": 123, "symmetry": "E1", "kinetic_energy_and_motion": "La 75%, Pt 25%"}, {"frequency_cm-1": 142, "symmetry": "E2", "kinetic_energy_and_motion": "Pt 78%, La 22%"}, {"frequency_cm-1": 408, "symmetry": "E1", "kinetic_energy_and_motion": "B 98%"}, {"frequency_cm-1": 543, "symmetry": "E2", "kinetic_energy_and_motion": "B 98%; stretches Pt–B"}, {"frequency_cm-1": 605, "symmetry": "E1", "kinetic_energy_and_motion": "B 98%; stretches Pt–B"}], "optical_modes_by_where_symmetry_allows_them": {"Raman": "A1 + 5E2", "infrared": "3A2", "Raman and infrared": "6E1", "neither Raman nor infrared": "4B1 + 3B2"}}, "ground_state": {"method": "r²SCAN", "program": "dft", "energy_above_hull_meV_per_atom": 0, "magnetic_order": "none"}, "notes_on_the_results": {"notes": ["In r²SCAN the crystal has no gap, so any laser would be in resonance.", "A separate calculation of its harmonic spectrum, by frozen waves, found no imaginary mode at its own wavevectors."]}, "run_times": {"this_property": ["r²SCAN DFPT Γ-point phonons with their ground state (12 atoms, 567 k-points): 23 min on 16 vCPUs (AMD EPYC)."]}}